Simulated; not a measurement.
{"formula": "Li2PdSb", "space_group": "F-43m", "property": "surface energy and work function", "of": {"face": "(1 0 0)", "terminations": ["half a plane of LiPd, with LiSb at 1.59 Å beneath it as cut", "half a plane of LiPd, with LiSb at 1.59 Å beneath it as cut"]}, "method": {"name": "r²SCAN on a slab", "program": "dft", "known_error": "In our r²SCAN tests, work functions were 0.2 eV too low on average and up to 0.7 (37 faces of 16 crystals), and five elements' mean surface energies within 21% of measurement; compounds' are untested."}, "notes": ["The surface stress is rough: in our test on one face of a metal, it went from 0.8 to 1.9 N/m with the mesh and the thickness.", "The cut leaves half of one plane on each side, and a face that ends in a whole plane can have very different values.", "The cut breaks 29.8 Li–Pd (2.75 to 3.17 Å), 19.9 Li–Sb (2.75 to 3.17 Å), 9.9 Li–Li (2.75 Å) and 9.9 Pd–Sb (2.75 Å) bonds per nm², for the two new faces together.", "The slab's two sides end in the same planes, but their atoms may lie differently, so its energy and stress are their means, and any pair of numbers has one for each.", "The slab is bare and stoichiometric. A learned potential (PET-OMat) chose its cut and starting positions, from which r²SCAN relaxed it, with its middle held. A reconstruction may have been missed, and no other thickness was tried.", "The values leave out spin–orbit coupling."], "structure": {"cell": {"a": 6.343}, "sites": [["Li", "4a", 0, 0, 0], ["Li", "4c", 0.25, 0.25, 0.25], ["Pd", "4b", 0.5, 0.5, 0.5], ["Sb", "4d", 0.75, 0.75, 0.75]], "relaxed_in": "r²SCAN", "starting_structure": "a calculated one from the Materials Project", "slab": {"atoms": 40, "thickness_A": 15.9, "surface_cell": {"a": 4.49, "b": 8.97, "gamma": 90.0}}}, "values": {"mean_surface_energy_J_per_m2": 0.94, "work_function_eV": [3.52, 3.58], "mean_tensile_surface_stress_averaged_over_directions_N_per_m": 0.5, "outer_atoms_move_out_from_slab_middle_A": [{"Li": 0.08, "Pd": -0.38}, {"Li": 0.07, "Pd": -0.49}]}, "ground_state": {"method": "r²SCAN", "program": "dft", "energy_above_hull_meV_per_atom": 0, "magnetic_order": "none"}, "notes_on_the_results": {"notes": ["Another cut of this face gives 0.9 J/m², as the mean of its two sides.", "Another cut of this face gives 0.95 J/m²."]}, "run_times": {"this_property": ["The learned potential PET-OMat, first guess at the structure, which DFT may not use (4 atoms): 8 s on 4 vCPUs (AMD EPYC).", "The learned potential PET-OMat, screening and relaxations of candidate slabs, 3 runs (at most 112 atoms): from 20 s (1 face) to 1.8 min (8 faces) on 16 vCPUs (AMD EPYC), summing to 2.6 min.", "r²SCAN relaxation in a fixed cell, 5 runs (cell with vacuum, 4 steps): from 9 s (16 atoms, 81 k-points) to 55 s (40 atoms, 45 k-points) on 16 vCPUs (AMD EPYC), summing to 2.3 min.", "r²SCAN single point, 6 runs: from 11 s (16 atoms, 169 k-points, cell with vacuum) to 82 s (8 atoms, 1,911 k-points) on 16 vCPUs, summing to 4.0 min.", "r²SCAN single point, 4 runs: from 69 s (4 atoms, 3,042 k-points) to 2.3 min (4 atoms, 3,393 k-points) on 4 vCPUs (Intel Xeon), summing to 6.8 min.", "Together these used 2.8 vCPU-hours.", "These runs were for 5 cuts of its faces together."]}}